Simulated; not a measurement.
{"formula": "SrInPuBr6", "space_group": "P-31c", "property": "magnetic ground state among collinear orders", "method": {"name": "r²SCAN+U (U = 1 eV on Pu)", "program": "dft", "known_error": "Our tests don't give its error for the magnetic order of a compound of Np or Pu, and it can choose the wrong order, or give one to a crystal that really has none."}, "notes": ["The moments are spins alone, and a site's is that within a sphere whose radius is about 0.4 of its atom's shortest bond.", "The values with spin–orbit coupling rest on a further run, with no atom moved and the spins started along c. All the others leave it out. A small change in an actinide's spin doesn't show that the coupling matters little.", "The moments on plutonium are the spins alone, without the orbital moment, which opposes the spin and is usually as large or larger. The real moments on plutonium, and their order, may be quite different, or they may vanish. With five 5f electrons plutonium's real moment is about 1 μB at most, and with six it is zero, so a larger spin here doesn't mean a larger real moment."], "caution": "Some of these results are doubtful; see the notes after them.", "values": {"magnetic_order": "ferromagnetic", "kind_of_order_is_decided_in_this_method": false, "net_moment_μB_per_formula_unit": 5.0, "magnetisation_T": 0.16, "site_moments_μB": {"Pu": 4.82}, "with_spin_orbit": {"sizes_of_spin_moments_μB": {"Pu": 4.65}, "net_spin_moment_μB_per_formula_unit": 4.86}, "without_it_on_the_same_k_points": {"sizes_of_spin_moments_μB": {"Pu": 4.82}, "net_spin_moment_μB_per_formula_unit": 5.0}, "list_of_orders": [{"order": "parallel spins", "energy_meV_per_magnetic_atom": 0}, {"order": "spins opposed in none of the Pu–Pu pairs at 7.74 Å and half at 8.15 Å", "energy_meV_per_magnetic_atom": 0.0}, {"order": "spins opposed in half of the Pu–Pu pairs at 7.74 Å and none at 8.15 Å", "energy_meV_per_magnetic_atom": 0.0}, {"order": "spins opposed in none of the Pu–Pu pairs at 7.74 Å and all at 8.15 Å", "energy_meV_per_magnetic_atom": 0.0}, {"order": "spins opposed in all of the Pu–Pu pairs at 7.74 Å and none at 8.15 Å", "energy_meV_per_magnetic_atom": 0.1}]}, "structure": {"cell": {"a": 7.746, "c": 13.668}, "sites": [["Sr", "2c", "1/3", "2/3", 0.25], ["In", "2b", 0, 0, 0], ["Pu", "2d", "2/3", "1/3", 0.25], ["Br", "12i", 0.0158, 0.3693, 0.6301]], "relaxed_in": "r²SCAN+U (U = 1 eV on Pu)", "starting_structure": "a calculated one from the Alexandria database"}, "ground_state": {"method": "r²SCAN+U", "program": "dft", "energy_above_hull_meV_per_atom": 21}, "notes_on_the_results": {"notes": ["By their coarse meshes of k-points, the list's energies can be several meV off.", "The magnetic order is undecided, since the lowest states are too close to rank with confidence. One of them has opposed spins and no net moment, and the values are for another. The spins lie 7.7 Å or more apart and hardly couple, so they would be paramagnetic at all but the lowest temperatures.", "This is the lowest state found from nine collinear starts. The list's distances and energies, per Pu, are from rougher runs with fewer k-points, on the structure relaxed from parallel spins. The list leaves out further states, from 0.0 up.", "An order of the f orbitals strains the crystal by up to 0.3% and shifts atoms by up to 0.02 Å, which is averaged out in the structure that is given.", "The electrons with a U may settle in several states, and this is the lowest that a search found in this cell. The orbitals with a U have less symmetry than the starting structure, and the atoms were free to follow. A run that starts from free atoms' orbitals, with high parallel spins, ends instead in a metal. That lies 55 meV per atom above the lowest state that a search of the orbitals finds, with both on a starting guess that a learned potential had relaxed and DFT hadn't."]}}